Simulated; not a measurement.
{"formula": "CaPd3Pt2", "space_group": "P6/mmm", "property": "Bader charges", "method": {"name": "r²SCAN, with Bader's analysis of the density", "program": "our DFT code", "known_error": "In our tests on over 100 crystals, our DFT code's and VASP's mean charges of an element differed by 0.01 e in the median, and by about 0.3 e at most, in perchlorates, where our DFT code's match a calculation with all the electrons."}, "notes": ["A Bader charge is not an oxidation state: in a salt it's usually smaller, and in an alloy it also counts how the atoms share the space.", "Our own script averages the atoms' charges, and gives any maximum of the density on a bond between two like atoms of a non-metal or metalloid to those atoms.", "Electrons between the atoms, as in an electride, count as an atom's unless the density has a maximum there.", "The values leave out spin–orbit coupling."], "values": {"mean_charges_e": {"Ca": 1.49, "Pd": -0.15, "Pt": -0.52}, "mean_basin_volumes_Å3": {"Ca": 13.4, "Pd": 18.1, "Pt": 20.1}}, "structure": {"cell": {"a": 5.328, "c": 4.39}, "sites": [["Ca", "1a", 0, 0, 0], ["Pd", "3g", 0.5, 0, 0.5], ["Pt", "2c", "1/3", "2/3", 0]], "relaxed_in": "r²SCAN", "starting_structure": "a calculated one from the Alexandria database"}, "ground_state": {"method": "r²SCAN", "program": "our DFT code", "energy_above_hull_meV_per_atom": 100, "magnetic_order": "none"}, "run_times": {"this_property": ["Our DFT code, r²SCAN single point with Bader charges (6 atoms, 1,100 k-points): 30 s on 4 vCPUs (Intel Xeon)."]}}